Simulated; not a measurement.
{"formula": "C4H8N12O6", "space_group": "P2_1/c", "property": "spin–orbit splittings at the band edges", "method": {"name": "r²SCAN with spin–orbit coupling", "program": "dft", "known_error": "In our tests on 11 semiconductors with no atom heavier than tellurium, r²SCAN's split-off energies were typically 5% under the measured ones (in Carrier and Wei, arXiv:cond-mat/0403409), while its gaps are usually too narrow, and its spin splittings have had only one test against measurement (Sakano et al., arXiv:1205.3005)."}, "notes": ["The bands, and so the gap, were made self-consistent with spin–orbit coupling, with no atom moved.", "The crystal has an inversion, which with time reversal keeps every level twofold, so no band's spins are split.", "The remaining notes are on the crystal's structure and ground state.", "In a crystal of molecules, the gap in r²SCAN+rVV10 was typically 35 to 45% narrower than by G₀W₀ in our tests."], "structure": {"cell": {"a": 7.219, "b": 8.819, "c": 9.967, "beta": 118.04}, "sites": [["C", "4e", 0.0212, 0.213, 0.4661], ["C", "4e", 0.2187, 0.1752, 0.8766], ["H", "4e", 0.0839, 0.6992, 0.9854], ["H", "4e", 0.3068, 0.1049, 0.3329], ["H", "4e", 0.2938, 0.5416, 0.3606], ["H", "4e", 0.4134, 0.0928, 0.797], ["O", "4e", 0.2848, 0.7469, 0.8798], ["O", "4e", 0.3936, 0.5698, 0.7805], ["O", "4e", 0.4886, 0.2017, 0.1989], ["N", "4e", 0.0542, 0.0029, 0.9665], ["N", "4e", 0.0855, 0.1477, 0.937], ["N", "4e", 0.1028, 0.1048, 0.4242], ["N", "4e", 0.2236, 0.1735, 0.3684], ["N", "4e", 0.3139, 0.4303, 0.3408], ["N", "4e", 0.3965, 0.7053, 0.8212]], "relaxed_in": "r²SCAN+rVV10", "starting_structure": "a measured one from the Crystallography Open Database"}, "values": {"r²SCAN_gap_without_the_coupling_eV": 2.21, "r²SCAN_gap_with_the_coupling_eV": 2.21, "valence_top_at": "Γ", "conduction_bottom_at": "Γ", "valence_spin_splitting_meV": 0, "valence_spin_splitting_coefficient_α_eV_Å": 0, "conduction_spin_splitting_meV": 0, "conduction_spin_splitting_coefficient_α_eV_Å": 0}, "ground_state": {"method": "r²SCAN+rVV10", "program": "dft", "energy_above_hull_meV_per_atom": 501, "magnetic_order": "none"}, "notes_on_the_results": {"notes": ["Without the coupling, neither edge is a threefold level that lies clear of the other bands, so no split-off energy is given.", "The remaining notes are on the crystal's structure and ground state.", "Its volume ends 7% smaller than in the measured structure from which it began. The calculation leaves out thermal and zero-point expansion."]}, "run_times": {"this_property": ["r²SCAN single point, 2 runs (60 atoms): 19 s (24 k-points) and 22 s (72 k-points) on 16 vCPUs (Intel Xeon).", "r²SCAN single point with band energies, 2 runs (60 atoms, 24 k-points): 8 s (bands at 5 k-points) and 23 s (bands at 70 k-points) on 16 vCPUs (AMD EPYC).", "r²SCAN+SOC single point with band energies (60 atoms, 24 k-points, with a search for the band edges over many further k-points): 34 s on 16 vCPUs (Intel Xeon).", "Together these used 28 vCPU-minutes."]}}